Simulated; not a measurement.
{"formula": "Y3SnS2", "space_group": "Immm", "property": "optical response and colour of a metal", "method": {"name": "r²SCAN", "program": "dft", "known_error": "In our tests on 21 metals, its reflectance near 633 nm missed the measured one by 4 percentage points in the median, but by 19 to 28 in copper, TiN and AuAl₂, and in an earlier test by 38 in VN."}, "notes": ["The spectrum is that of independent particles, without local fields or spin–orbit coupling. The free electrons' damping isn't calculated, but taken as 0.1 eV. The transitions between bands are smeared by 0.1 eV, and their lifetimes, which would smooth peaks and dips, are left out.", "A reflectance is a flat surface's at normal incidence, and the colour is that of its mirror reflection in daylight. They and ε are means over polarisations. The film is free-standing and has that mean ε, and the sunlight is AM1.5G. The sphere is far smaller than the wavelength, and a value for a range is a mean over photon energy.", "The lowest plasmon is taken as the first energy at which ε₁ rises through zero with an ε₂ under 2, or under 5 if that zero is sharp. The strongest peak of energy loss can lie far higher. Over 8 eV ε₁ often grazes zero, so the plasmon can be many eV wide, and another zero could have counted. Its energy hasn't been tested against measurement."], "caution": "The crystal's structure or ground state is in some doubt; see the notes after the results.", "values": {"unscreened_plasma_energy_of_free_electrons_eV": 3.8, "least_unscreened_plasma_energy_over_polarisations_eV": 3.37, "polarisation_of_plasmon_and_onset": "along b", "lowest_plasmon_eV": 14.49, "interband_onset_eV": null, "reflectance_percent": {"450 nm": 37, "550 nm": 34, "633 nm": 34, "650 nm": 34}, "permittivity_at_633_nm": {"ε1": 5.2, "ε2": 8.6}, "interband_ε2": {"0.5 eV": 13, "0.75 eV": 9.0, "1 eV": 8.6, "1.25 eV": 6.9, "1.5 eV": 7.7, "2 eV": 8.6, "3 eV": 8.2, "5 eV": 6.5}, "colour_CIELAB": {"L*": 65, "a*": 1, "b*": -2, "C*": 2}, "sunlight_absorbed_by_an_opaque_piece_percent": 59, "daylight_through_a_10_nm_film_percent": 43, "width_of_hyperbolic_range_eV": 0.0, "absorption_of_a_small_sphere_in_water_um2_per_um3": {"400 to 700 nm": 17, "700 to 1350 nm": 12}, "mean_interband_ε2_from_800_to_2500_nm": 8.5}, "structure": {"cell": {"a": 4.086, "b": 5.825, "c": 12.251}, "sites": [["Y", "2a", 0, 0, 0], ["Y", "4i", 0, 0, 0.3231], ["Sn", "2d", 0.5, 0, 0.5], ["S", "4j", 0.5, 0, 0.1647]], "relaxed_in": "r²SCAN", "starting_structure": "a guess, made by putting other elements into another crystal's structure, and relaxing or resizing it with learned potentials"}, "ground_state": {"method": "r²SCAN", "program": "dft", "energy_above_hull_meV_per_atom": 55, "magnetic_order": "none"}, "notes_on_the_results": {"notes": ["The free electrons' plasma energy is 3.80 eV (3.9 along a, 4.1 along b and 3.4 along c). The plasmon is given for light polarised along b, where the crystal conducts best. That polarisation's ε₁ first rises through zero at 1.20 eV, but with an ε₂ of 4.1 that is too damped to count as a plasmon. With such a loss a zero counts only if its width is under a fifth of its energy, and this one's width is 0.30 eV, which depends on the assumed damping. The lowest zero that is sharp, or has little loss, is the plasmon at 14.49 eV.", "Up to 8 eV, the mean ε₂ of the transitions between bands has a local peak of 10 at 2.6 eV. For light polarised along b, the ε₂ of the transitions between bands is already over 1 at 0.3 eV, the lowest energy that is looked at, so no onset is given. A clear window, in which it stays under 1 just above the plasmon, is looked for only where the plasmon lies under 5 eV.", "At 633 nm, depending on the polarisation, it reflects 30% along a, 34% along b and 38% along c, a contrast of 8 points.", "Between 0.5 and 5 eV, a small sphere of it in water absorbs with its most prominent peak at 1.13 eV, where its cross-section for each volume is 15 μm² per μm³ and ε is −2.1 + 4.4i for the polarisation that absorbs most. By 5 eV that cross-section has risen further, to 47. The sphere's plasmon needs ε₁ near −3.5 and a small ε₂.", "From 7.24 eV to 8 eV, the highest that is looked at, ε₁ is negative for one polarisation and positive for another, and that is the widest of several such stretches. But to count as hyperbolic it has to be larger in size than ε₂ in both, and no such range is 0.05 eV wide. Within that stretch it comes nearest at 7.69 eV, where ε is −0.21 + 5.8i along a, 0.21 + 5.3i along b and −0.12 + 5.6i along c.", "The remaining notes are on the crystal's structure and ground state.", "Learned potentials relaxed some other structures of this formula and put them higher, and DFT didn't calculate them, so one may still be lower."]}, "run_times": {"this_property": ["r²SCAN single point with independent-particle optics (6 atoms, 432 k-points, 88 bands, k·p interpolation between the k-points): 34 s on 4 vCPUs (AMD EPYC)."]}}